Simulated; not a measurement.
{"series": "The ions of TaOBrₙ, in the gas", "what_changes": "the number of Br ligands, n", "about": "These values are gathered from the members' own records, and the series may have further members that aren't given here. A pair of members is compared in the methods that have both. The methods disagree on it if two put it in opposite orders, each by more than any stated margin, and it's otherwise too close to tell if one is within that margin. Signs are counted likewise. A percentage is null where the mean size is within the margin. Agreement between methods doesn't show that they're right.", "quantities": [{"quantity": "the vertical ionisation energy, in eV", "methods_and_checks": ["Single points in PySCF, in a triple-zeta basis with diffuse functions (quadruple zeta for CCSD(T)), on ωB97X-D3(BJ) structures, with a shared spin–orbit shift and, unless the value is vertical, zero-point energy. A member may never have been made. The check that follows covers only the members that are marked as within it. On 24 measured vertical ionisation energies of transition metals' compounds (d⁰ and d¹⁰ halides and oxides, metallocenes and two carbonyls), ωB97M-V is off by a mean of 0.22 eV (2.3%), which passes the limit of 5% that was set beforehand, as do its trends."], "members": [{"member": "TaO", "ωB97M-V": 8.11, "PBE0-D3(BJ)": 7.82, "r²SCAN-D4": 7.79, "B2GP-PLYP-D3(BJ)": 7.88, "CCSD(T)": 7.99}, {"member": "TaOBr", "note": "The methods disagree on the spin of TaOBr: the singlet is lower in ωB97M-V, by up to 0.04 eV. The relaxed TaOBr is taken as the triplet in every method.", "ωB97M-V": 8.11, "PBE0-D3(BJ)": 8.12, "r²SCAN-D4": 8.09, "B2GP-PLYP-D3(BJ)": 7.95, "CCSD(T)": 7.98}, {"member": "TaOBr2", "ωB97M-V": 8.98, "PBE0-D3(BJ)": 8.93, "r²SCAN-D4": 8.93, "B2GP-PLYP-D3(BJ)": 8.79, "CCSD(T)": 8.87}], "agreement": {"margin": 0.05, "all methods": {"on_each_member's_sign": {"agree": 3, "disagree": 0}, "on_each_pair's_order": {"agree": 2, "disagree": 0, "too_close_to_tell": 1}}, "PBE0-D3(BJ) against ωB97M-V": {"on_each_member's_sign": {"agree": 3, "disagree": 0}, "on_each_pair's_order": {"agree": 2, "disagree": 0, "too_close_to_tell": 1}, "mean_difference": -0.11, "mean_absolute_difference_as_percent_of_the_mean_size": 1.4, "mean_absolute_difference_in_changes_between_members_as_percent_of_their_mean_size": 34.5}, "r²SCAN-D4 against ωB97M-V": {"on_each_member's_sign": {"agree": 3, "disagree": 0}, "on_each_pair's_order": {"agree": 2, "disagree": 0, "too_close_to_tell": 1}, "mean_difference": -0.13, "mean_absolute_difference_as_percent_of_the_mean_size": 1.5, "mean_absolute_difference_in_changes_between_members_as_percent_of_their_mean_size": 34.5}, "B2GP-PLYP-D3(BJ) against ωB97M-V": {"on_each_member's_sign": {"agree": 3, "disagree": 0}, "on_each_pair's_order": {"agree": 2, "disagree": 0, "too_close_to_tell": 1}, "mean_difference": -0.193, "mean_absolute_difference_as_percent_of_the_mean_size": 2.3, "mean_absolute_difference_in_changes_between_members_as_percent_of_their_mean_size": 8.0}, "CCSD(T) against ωB97M-V": {"on_each_member's_sign": {"agree": 3, "disagree": 0}, "on_each_pair's_order": {"agree": 2, "disagree": 0, "too_close_to_tell": 1}, "mean_difference": -0.12, "mean_absolute_difference_as_percent_of_the_mean_size": 1.4, "mean_absolute_difference_in_changes_between_members_as_percent_of_their_mean_size": 2.3}}}, {"quantity": "the adiabatic ionisation energy, in eV", "methods_and_checks": ["Single points in PySCF, in a triple-zeta basis with diffuse functions (quadruple zeta for CCSD(T)), on ωB97X-D3(BJ) structures, with a shared spin–orbit shift and, unless the value is vertical, zero-point energy. A member may never have been made. Each ion has the lowest form that any start reached. Other isomers weren't searched for, and may lie lower. The check that follows covers only the members that are marked as within it. On 23 measured adiabatic ionisation energies of transition metals' compounds (small oxides, carbonyls, Cp compounds and three monofluorides), ωB97M-V is off by a mean of 0.22 eV (2.9%), which passes the limit of 5% that was set beforehand, as do its trends."], "members": [{"member": "TaO", "ωB97M-V": 8.08, "PBE0-D3(BJ)": 7.8, "r²SCAN-D4": 7.77, "B2GP-PLYP-D3(BJ)": 7.89, "CCSD(T)": 8.0}, {"member": "TaOBr", "note": "The methods disagree on the spin of TaOBr: the singlet is lower in ωB97M-V, by up to 0.04 eV. The relaxed TaOBr is taken as the triplet in every method.", "ωB97M-V": 7.86, "PBE0-D3(BJ)": 7.85, "r²SCAN-D4": 7.83, "B2GP-PLYP-D3(BJ)": 7.72, "CCSD(T)": 7.78}, {"member": "TaOBr2", "ωB97M-V": 8.56, "PBE0-D3(BJ)": 8.44, "r²SCAN-D4": 8.44, "B2GP-PLYP-D3(BJ)": 8.36, "CCSD(T)": 8.49}], "agreement": {"margin": 0.05, "all methods": {"on_each_member's_sign": {"agree": 3, "disagree": 0}, "on_each_pair's_order": {"agree": 2, "disagree": 1}}, "PBE0-D3(BJ) against ωB97M-V": {"on_each_member's_sign": {"agree": 3, "disagree": 0}, "on_each_pair's_order": {"agree": 2, "disagree": 0, "too_close_to_tell": 1}, "mean_difference": -0.137, "mean_absolute_difference_as_percent_of_the_mean_size": 1.7, "mean_absolute_difference_in_changes_between_members_as_percent_of_their_mean_size": 38.6}, "r²SCAN-D4 against ωB97M-V": {"on_each_member's_sign": {"agree": 3, "disagree": 0}, "on_each_pair's_order": {"agree": 2, "disagree": 1}, "mean_difference": -0.153, "mean_absolute_difference_as_percent_of_the_mean_size": 1.9, "mean_absolute_difference_in_changes_between_members_as_percent_of_their_mean_size": 40.0}, "B2GP-PLYP-D3(BJ) against ωB97M-V": {"on_each_member's_sign": {"agree": 3, "disagree": 0}, "on_each_pair's_order": {"agree": 3, "disagree": 0}, "mean_difference": -0.177, "mean_absolute_difference_as_percent_of_the_mean_size": 2.2, "mean_absolute_difference_in_changes_between_members_as_percent_of_their_mean_size": 8.6}, "CCSD(T) against ωB97M-V": {"on_each_member's_sign": {"agree": 3, "disagree": 0}, "on_each_pair's_order": {"agree": 3, "disagree": 0}, "mean_difference": -0.0767, "mean_absolute_difference_as_percent_of_the_mean_size": 0.9, "mean_absolute_difference_in_changes_between_members_as_percent_of_their_mean_size": 1.4}}}, {"quantity": "the adiabatic electron affinity, in eV"}, {"quantity": "the peak of the total cross section for ionisation by electrons, in Å²", "methods_and_checks": ["The binary-encounter-Bethe (BEB) model, on PySCF's Hartree–Fock orbitals with its threshold moved to DFT's ionisation energy, or on G₀W₀'s levels from ωB97X-D3(BJ). Both have core potentials beyond Ne. On 1 measured peak cross section of a transition metal's compound, BEB on Hartree–Fock's levels is off by 0.30 Å² (2.0%), but that is too few to judge."], "members": [{"member": "TaO", "BEB on Hartree–Fock's levels": 6.6, "BEB on G₀W₀'s levels": 7.53}, {"member": "TaOBr", "note": "The methods disagree on the spin of TaOBr: the singlet is lower in ωB97M-V, by up to 0.04 eV. The relaxed TaOBr is taken as the triplet in every method.", "BEB on Hartree–Fock's levels": 9.88, "BEB on G₀W₀'s levels": 11.1}, {"member": "TaOBr2", "BEB on Hartree–Fock's levels": 12.5, "BEB on G₀W₀'s levels": 14.1}], "agreement": {"BEB on G₀W₀'s levels against BEB on Hartree–Fock's levels": {"on_each_member's_sign": {"agree": 3, "disagree": 0}, "on_each_pair's_order": {"agree": 3, "disagree": 0}, "mean_difference": 1.25, "mean_absolute_difference_as_percent_of_the_mean_size": 12.9, "mean_absolute_difference_in_changes_between_members_as_percent_of_their_mean_size": 11.4}}}, {"quantity": "the mean static electronic polarisability, in Å³", "methods_and_checks": ["ωB97M-V without its VV10 term, in PySCF, with all electrons in x2c-TZVPPall and diffuse functions. The polarisability is the electronic part alone, from the dipole in small static fields. The check that follows covers only the members that are marked as within it. On 16 measured polarisabilities (of hydrides, halides, three metallocenes and OsO4), ωB97M-V is off by a mean of 0.31 Å³ (3.6%), which passes the limit of 6% that was set beforehand, as do its trends."], "members": [{"member": "TaO", "ωB97M-V": 10.7}, {"member": "TaOBr", "note": "The methods disagree on the spin of TaOBr: the singlet is lower in ωB97M-V, by up to 0.04 eV. The relaxed TaOBr is taken as the triplet in every method.", "ωB97M-V": 11.9}, {"member": "TaOBr2", "ωB97M-V": 12.6}]}]}